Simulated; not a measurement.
{"property": "capture of carriers at a defect's level", "host": "monoclinic HfO₂", "formula": "HfO2", "space_group": "P2_1/c", "defect": "Ca on a site of Hf next to Lu on a site of Hf", "symbol": "Ca_Hf–Lu_Hf", "level": "(+1/0)", "series": ["Capture at the levels of Ca_Hf–Lu_Hf in monoclinic HfO₂", "Capture at the (+1/0) level of Ca_Hf in monoclinic HfO₂, alone and with a neighbouring defect", "Capture at the (+1/0) level of Lu_Hf in monoclinic HfO₂, alone and with a neighbouring defect"], "method": "Every value is calculated by DFT, and not measured, in our plane-wave PAW DFT code. Each is under its method's name: the screened hybrid HSE06; DD-r²SCAN, which is r²SCAN with a share of 1/ε∞ = 0.22 of unscreened exact exchange; the middle-range hybrid HISS; or plain r²SCAN, whose gap is too narrow. The cell has 144 sites, on r²SCAN's lattice, with one mean-value k-point and smooth cutoffs centred on 510 eV (HSE06 and HISS) and 540 eV (DD-r²SCAN and r²SCAN). Each charge's start came from a search of many sites, shapes and spins in r²SCAN and HSE06, on an earlier build. HSE06 relaxed those starts. To find two states that a downhill path joins, one charge's structure is then given the other charge and relaxed. Each method relaxed both states at those spins, and followed each along the line through the minima, with closed shells kept unpolarised. Lower electronic states were searched for at both minima's structures, and not at the other points. The points take a looser SCF tolerance than the default, which moved a test's energy by under 0.2 meV. Where the carrier leaves its orbital on the defect, the difference of the two curves is extended as a straight line. Levels have Kumagai and Oba's correction (Phys. Rev. B 89, 195205), and count from that method's own band edges. The ions beyond the cell are added, as a second vibration that a point charge displaces, to the relaxation energies, Huang–Rhys factors, light, barriers and cross-sections. Cross-sections follow Alkauskas, Yan and Van de Walle (Phys. Rev. B 90, 075202), on each method's anharmonic curves. All take HSE06's electron–phonon coupling with the bands within 26 meV of the edge, uncorrected for the cell's charge, and a point charge's Sommerfeld factor at HSE06's harmonic mean mass. That analysis is by our own code. There is no spin–orbit coupling, dispersion term, vibrational entropy or narrowing of the gap by vibrations.", "lab_check": {"result": "This kind missed most of the marks that were set before it was compared with measurements. Only its levels passed. The figures are HSE06's, mostly for Si, Ge and GaN, and no gate oxide or silicon nitride was checked.", "levels": "Passed in HSE06 and DD-r²SCAN, and missed in the other two. 55 of 57 were found, and missed by 0.13 eV on average (10% of the gap), and by up to 0.67. DD-r²SCAN's missed by 0.13, HISS's by 0.18 and r²SCAN's by 0.28. Differences within a host missed by 0.14 eV, which is 90% of their mean size, though those over 0.2 eV had the right sign in 93% of pairs. The only three in oxides (Ga₂O₃ and ZnO) were all about 0.4 eV too shallow (34 to 71% of their depth). HSE06's gaps of GaN and AlN are 8% too narrow, and the other hybrids' 5 to 16% too wide. Oxides' gaps may be further off.", "relaxation_energies": "Missed. 20 were too large by 0.17 eV on average (53% of the measured mean), as an offset and not a factor, and the other hybrids' were larger still. In GaN about 0.07 eV of that comes from how the measured ones are defined. Changes within a host were good to 28%, and those over 0.1 eV had the right sign in 96% of pairs. Ten phonon energies were 37% too low, largely as they leave out the ions beyond the cell.", "light": "Missed. All 16 energies were too low, by 0.45 eV on average (17%; DD-r²SCAN's missed by 12% and HISS's by 11%) and by up to 1.3 in ZnO, though changes over 0.2 eV within a host all had the right sign. Ten widths in GaN were within 11% on average, but their order was unreliable.", "cross_sections": "Missed badly. 30 of 44 got a value. The 16 that release under three times their relaxation energy were off by a median factor of 10, and by up to 10⁵. The other 14 were off by a median factor of about 6,000, and by up to 10¹⁰ or more, nearly all too low, as were all 7 at attractive centres.", "barriers": "Missed. The cross-sections' own had a value for only 11, which missed by 0.02 eV on average, or as much as their size. Of the 16 classical barriers on the curves, 8 were under 0.1 eV, and the rest were 0.12 to 2.3 eV. So a high barrier or a small cross-section here doesn't show that the real capture is slow."}, "known_error": "A random sample, of 69 levels of 25 defects, was repeated in HSE06 in a cell about twice as large, at one k-point. In gaps over 2 eV the levels moved by 0.3% of the gap on average, the relaxation energies by 1.5% of their mean and the barriers by 5% of theirs. In narrower gaps those were 1.3%, 7% and 27%, the last mostly in a few cases. Cross-sections typically moved under twofold, but at worst by over 10⁵ (in Ge). By the later, fuller set of those repeats, about one in nine distances between the minima, and one in seven Huang–Rhys factors, moved by 10% or more. Searching 26 crossings in all coordinates changed their barriers by about 20% of their mean, and lowered 5 by over 0.1 eV. In a small cell, VASP's HSE06 repeated 172 sums of the two relaxation energies to 0.3% of their mean in the wider gaps, and to 0.5% in the narrower. In one more it ended in another electronic state, and was 55% higher. A barrier that rests on an extended curve is rough. Searching 61 defects again, with three times the random moves, found a lower state at 7 of their 183 stable charges (4%).", "definitions": "Q is the mass-weighted distance along the straight line from the higher charge's minimum (x = 0) to the lower's (x = 1). A charge's relaxation energy is its energy at the other's structure above its own minimum. Its phonon energy is from the cell's curvature along Q about that minimum, and its Huang–Rhys factor counts the phonons in its relaxation. A barrier on the curves is the least classical energy at which the two states meet, with the carrier at its band's edge. Tunnelling or a crossing off the line can make a real activation energy far lower, and a repulsive centre's field adds to it. Marcus's is (released − λ)²/4λ, for the mean relaxation energy λ, where the two are within twofold. A capture is inverted if it releases more than the final charge's relaxation energy. Light's energies are vertical ones, between the level and that band's edge. They're given where they lie in the gap and both charges keep the carrier on the defect, and don't show that it glows. A width is at half height, for a Gaussian. It takes one vibration along the line for all those in the cell, and so is narrower than they would give wherever soft and stiff ones both take part. A cross-section is for direct capture by many phonons alone, into one final structure, and is the coefficient over √(3kT/m), with the density-of-states mass. It leaves out capture through excited or hydrogen-like states, other vibrations, Auger capture and light, so a real one can be far larger. The carrier is taken to be in its band, though many oxides trap holes by themselves. A host's atom between the sites, with an empty site beside it, has sometimes just swung aside by about 1 Å, with its bonds whole. A small v is a vacancy.", "notes_with_values_in_HSE06_unless_they_name_another_method": ["In this host HSE06 traps a hole with no defect, about 0.11 eV from its band's edge. So a defect binds one only by as much as its level is deeper than that.", "Some of these results are doubtful; see the notes after them."], "band_gap_eV": {"HSE06": 5.72, "DD-r²SCAN": 6.58, "HISS": 6.58, "r²SCAN": 4.59}, "level_above_valence_band_eV": {"HSE06": 0.39, "DD-r²SCAN": 0.87, "HISS": 0.9}, "distance_between_the_minima_u½Å": {"HSE06": 3.32, "DD-r²SCAN": 3.5, "HISS": 3.65}, "longest_move_of_an_atom_Å": {"HSE06": 0.14, "DD-r²SCAN": 0.15, "HISS": 0.16}, "part_of_each_relaxation_energy_from_ions_beyond_the_cell_eV": 0.28, "states": [{"charge": 1, "net_spin_μB": 2, "structure_in_HSE06": "One O lies between the sites, with 1 O at 1.31 Å, 1 Ca at 2.37 Å, 1 Lu at 2.38 Å and 1 Hf at 2.67 Å. One Ca lies on a 7-fold site of Hf, with 7 O at 2.18 to 2.49 Å. One Lu lies on a 7-fold site of Hf, with 7 O at 2.17 to 2.38 Å. A 3-fold site of O is empty, 1.32 Å from the O, 2.24 Å from the Ca and 2.18 Å from the Lu.", "relaxation_is_a_rough_one_from_an_extended_curve_in": "HSE06, DD-r²SCAN and HISS", "relaxation_energy_eV": {"HSE06": 1.05, "DD-r²SCAN": 1.11, "HISS": 1.35}, "phonon_energy_meV": {"HSE06": 25, "DD-r²SCAN": 26, "HISS": 26}, "Huang_Rhys_factor": {"HSE06": 34.0, "DD-r²SCAN": 36.0, "HISS": 44.0}}, {"charge": 0, "net_spin_μB": 1, "structure_in_HSE06": "One O lies between the sites, with 1 O at 1.31 Å, 1 Ca at 2.35 Å, 1 Lu at 2.38 Å and 1 Hf at 2.66 Å. One Ca lies on a 7-fold site of Hf, with 7 O at 2.15 to 2.46 Å. One Lu lies on a 7-fold site of Hf, with 7 O at 2.16 to 2.38 Å. A 3-fold site of O is empty, 1.34 Å from the O, 2.23 Å from the Ca and 2.17 Å from the Lu.", "relaxation_energy_eV": {"HSE06": 1.28, "DD-r²SCAN": 1.38, "HISS": 1.48}, "phonon_energy_meV": {"HSE06": 28, "DD-r²SCAN": 28, "HISS": 29}, "Huang_Rhys_factor": {"HSE06": 38.0, "DD-r²SCAN": 42.0, "HISS": 46.0}}], "electron_capture": {"reaction": "Ca_Hf–Lu_Hf(+1) + e⁻ → Ca_Hf–Lu_Hf(0)", "centre": "attractive", "energy_released_eV": {"HSE06": 5.33, "DD-r²SCAN": 5.71, "HISS": 5.67}, "barrier_rests_on_an_extended_curve_in": "HSE06, DD-r²SCAN and HISS", "barrier_on_the_curves_eV": {"HSE06": "over 2.5", "DD-r²SCAN": "over 2.5", "HISS": "over 2.5"}, "Marcus's_barrier_eV": {"HSE06": "over 2.5", "DD-r²SCAN": "over 2.5", "HISS": "over 2.5"}, "emitted_light_eV": {"HSE06": 4.05, "DD-r²SCAN": 4.33, "HISS": 4.19}, "its_width_at_0_K_eV": {"HSE06": 0.54, "DD-r²SCAN": 0.54, "HISS": 0.55}, "doubts_on_the_cross_section": "In HSE06 the capture releases over three times its relaxation energy, where one vibration gives far too little, and other routes usually take over. An attractive centre often captures much faster through its hydrogen-like states.", "direct_multiphonon_cross_section_at_300_K_cm²": {"HSE06": "under 1e-24", "DD-r²SCAN": "under 1e-24", "HISS": "under 1e-24"}, "in_HSE06": {"coupling_eV_per_u½Å": 0.015, "coupling_taken_at": "Ca_Hf–Lu_Hf(+1)", "Sommerfeld_factor_at_300_K": 10.0}}, "hole_capture": {"reaction": "Ca_Hf–Lu_Hf(0) + h⁺ → Ca_Hf–Lu_Hf(+1)", "centre": "neutral", "energy_released_eV": {"HSE06": 0.39, "DD-r²SCAN": 0.87, "HISS": 0.9}, "barrier_rests_on_an_extended_curve_in": "HSE06, DD-r²SCAN and HISS", "barrier_on_the_curves_eV": {"DD-r²SCAN": 0.02, "HISS": 0.04}, "Marcus's_barrier_eV": {"HSE06": 0.13, "DD-r²SCAN": 0.03, "HISS": 0.05}, "absorbed_light_that_frees_the_carrier_eV": {"HSE06": 1.67, "DD-r²SCAN": 2.25, "HISS": 2.39}, "doubts_on_the_cross_section": "A value over 1.4e-14 cm² passes what s-wave scattering allows at 300 K, so it only shows that the capture is very fast.", "direct_multiphonon_cross_section_at_300_K_cm²": {"HSE06": 1.9e-15, "DD-r²SCAN": 9e-14, "HISS": 3.1e-14}, "its_range_among_the_hybrids_in_decades": 1.7, "in_HSE06": {"coupling_eV_per_u½Å": 0.059, "coupling_taken_at": "Ca_Hf–Lu_Hf(+1)", "Sommerfeld_factor_at_300_K": 1.0, "coefficient_at_300_K_cm³_per_s": 1.3e-08, "cross_section_cm²": {"150 K": 4.6e-16, "450 K": 3.8e-15}, "its_activation_energy_near_300_K_eV": 0.05}}, "agreement_between_methods": {"the_level_lies": {"in the gap's lower half": "HSE06, DD-r²SCAN and HISS"}, "the_lower_barrier_on_the_curves_is": {"the hole's": "HSE06, DD-r²SCAN and HISS"}, "the_electron's_capture_is": {"inverted": "HSE06, DD-r²SCAN and HISS"}, "the_hole's_capture_is": {"not inverted": "HSE06, DD-r²SCAN and HISS"}, "range_of_λ_among_the_hybrids_as_percent_of_its_mean": 20}, "atoms_in_HSE06": {"orbital_that_takes_the_carrier": "By Löwdin's projections at x = 0.5 and one k-point, which can make like atoms differ, it has 57% on O15 (mostly p), 7% on O16 (mostly p), 5% on O17 (mostly p) and 5% on O13 (mostly p), and 14% on the half of the atoms that is furthest from the defect.", "bonds_and_near_distances_that_change_most_Å_from_+1_to_0": ["Hf2–O15 2.202 → 2.055", "Hf2–O14 2.155 → 2.290", "Hf1–O15 2.293 → 2.163", "O15–Hf3 2.135 → 2.023", "O18–Hf3 2.148 → 2.231", "Hf3–O19 2.087 → 2.165"], "columns": "atom | place at x = 0, in Å from the defect's middle | move to x = 1, in Å | moments at x = 0 and 1, in μB | Bader charges likewise", "nearest_atoms": ["O1 | -0.25 0.33 0.74 | 0.00 0.01 0.02 | 0.45 0.45 | -0.40 -0.40", "Ca1 | -1.37 -1.64 0.06 | 0.01 0.03 0.02 | 0.02 0.02 | 1.59 1.58", "Lu1 | 1.74 1.21 -0.23 | 0.00 -0.01 -0.01 | 0.01 0.01 | 2.23 2.22", "O2 | -0.23 -0.36 1.86 | 0.00 0.00 0.01 | 0.38 0.38 | -0.49 -0.49", "O3 | 0.40 2.75 0.48 | 0.01 -0.01 -0.02 | 0.07 0.08 | -1.32 -1.32", "O4 | 0.60 -2.46 0.49 | 0.01 0.00 -0.01 | 0.01 0.01 | -1.36 -1.37", "O5 | 3.25 2.36 -1.31 | -0.01 -0.01 0.00 | 0.00 0.00 | -1.41 -1.41", "O6 | -2.17 -3.03 -1.44 | 0.11 0.01 0.05 | 0.04 0.00 | -1.38 -1.40", "O7 | 0.80 1.80 -2.13 | -0.01 -0.02 -0.01 | 0.00 0.00 | -1.38 -1.38", "O8 | 2.37 -0.35 1.19 | 0.00 0.00 0.00 | 0.00 0.00 | -1.40 -1.40", "O9 | 2.79 2.28 1.41 | 0.00 -0.01 -0.01 | 0.00 0.00 | -1.41 -1.41", "O10 | -2.48 -3.06 1.38 | 0.00 0.02 0.00 | 0.00 0.00 | -1.40 -1.40", "O11 | 2.73 -0.40 -1.50 | 0.00 -0.01 0.00 | 0.00 0.00 | -1.41 -1.41", "O12 | -2.27 -0.27 -1.54 | -0.04 -0.01 0.01 | 0.01 0.00 | -1.42 -1.42", "Hf1 | -3.55 -4.07 -0.23 | 0.00 0.05 -0.07 | 0.00 0.00 | 2.77 2.77", "Hf2 | -2.99 -1.74 -2.94 | -0.08 -0.11 0.05 | 0.00 0.00 | 2.77 2.77", "O13 | -4.69 -2.50 0.40 | 0.00 0.01 0.04 | 0.03 0.00 | -1.34 -1.36", "O14 | -1.99 -0.27 -4.15 | 0.00 0.00 0.00 | 0.00 0.00 | -1.40 -1.41", "O15 | -4.43 -3.21 -2.16 | 0.08 -0.07 0.00 | 0.75 0.00 | -0.85 -1.35", "O16 | -4.78 -5.80 -3.18 | -0.03 -0.09 0.01 | 0.05 0.00 | -1.34 -1.36", "O17 | -4.77 -0.75 -3.16 | 0.00 0.04 -0.03 | 0.04 0.00 | -1.34 -1.36", "O18 | -7.15 -5.46 -4.09 | 0.02 0.02 0.00 | 0.00 0.00 | -1.41 -1.41", "Hf3 | -6.12 -4.48 -2.48 | 0.12 0.07 0.02 | 0.00 0.00 | 2.75 2.77", "O19 | -7.59 -5.58 -1.48 | 0.03 0.03 0.00 | 0.00 0.00 | -1.40 -1.41"]}, "curves_in_HSE06": {"columns": "x | Q in u½Å | the cell's energy in eV above its own minimum, of Ca_Hf–Lu_Hf(+1) | of Ca_Hf–Lu_Hf(0). Brackets mark a point that the curve leaves out, as one charge's electrons are changing their state there or before it, and a dash one that wasn't obtained.", "points": ["-1.71 | -5.67 | 2.604 | –", "-1.26 | -4.19 | 1.403 | –", "-0.84 | -2.77 | 0.606 | –", "-0.43 | -1.42 | 0.155 | (1.790)", "0.00 | 0.00 | 0.000 | 0.996", "0.25 | 0.83 | 0.049 | 0.569", "0.50 | 1.66 | 0.184 | 0.257", "0.75 | 2.49 | (0.351) | 0.065", "1.00 | 3.32 | (0.433) | 0.000", "1.37 | 4.54 | (0.576) | 0.148", "1.74 | 5.77 | (1.011) | 0.611", "2.10 | 6.98 | (1.781) | 1.413", "2.48 | 8.23 | (2.949) | 2.615"]}, "host_crystal": {"primitive_cell_Å": ["5.1136 0.0000 -0.0068", "0.0000 5.1816 0.0000", "-0.8647 0.0000 5.2237"], "supercell_matrix": [[-1, 2, -1], [1, 2, 1], [2, -1, -1]], "nearest_image_Å": 12.4, "means_over_directions_in_r²SCAN": {"optical_permittivity": 4.55, "static_permittivity": 17.6, "mean_longitudinal_optical_phonon_meV": 83}, "masses_of_one_band_and_valley_in_HSE06": {"electron": {"density_of_states": 1.6, "harmonic_mean": 1.3}, "hole": {"density_of_states": 3.1, "harmonic_mean": 2.7}}}, "notes_on_the_results": {"notes_with_values_in_HSE06_unless_they_name_another_method": ["When the lowest Ca_Hf–Lu_Hf(+1) was given an electron, it relaxed to a state 0.13 eV above the lowest Ca_Hf–Lu_Hf(0).", "In r²SCAN a carrier spread over the cell on relaxing, so there are no values.", "With no defect, this host traps two holes in HSE06 as an O–O bond, and this level is little deeper than that, if at all. "]}, "run_times": ["HSE06 relaxation and search for lower electronic states in our DFT code, 4 runs (144 atoms): 36 to 66 s each on one H100.", "HSE06 in our DFT code: both charges' relaxations, the points of both curves, and the searches for lower electronic states (144 atoms): 319 s on one H100.", "HSE06 relaxation of the perfect supercell, and band edges in the primitive cell, in our DFT code (144 atoms): 19 s on one H200.", "HSE06 electron–phonon couplings with the band edges in our DFT code (144 atoms): 126 s on one H100.", "DD-r²SCAN in our DFT code: both charges' relaxations, the points of both curves, and the searches for lower electronic states (144 atoms): 403 s on one H100.", "DD-r²SCAN relaxation of the perfect supercell, and band edges in the primitive cell, in our DFT code (144 atoms): 17 s on one H200.", "HISS in our DFT code: both charges' relaxations, the points of both curves, and the searches for lower electronic states (144 atoms): 399 s on one H100.", "HISS relaxation of the perfect supercell, and band edges in the primitive cell, in our DFT code (144 atoms): 49 s on one H200.", "r²SCAN in our DFT code: both charges' relaxations, the points of both curves, and the searches for lower electronic states (144 atoms): 1,704 s on 32 vCPUs (Intel Xeon 6975P-C).", "r²SCAN relaxation of the perfect supercell, and band edges in the primitive cell, in our DFT code (144 atoms): 20 s on 32 vCPUs (AMD EPYC)."]}